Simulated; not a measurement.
{"formula": "SrAgP", "space_group": "P6_3/mmc", "property": "point defect", "of": {"defect": "Sr vacancy"}, "method": {"name": "HSE06 supercell at one k-point, with the atoms held where r²SCAN left them after a search in PBEsol, and corrected for its size", "program": "VASP 6.6.1, with our DFT code for the band gap and the permittivities, and pydefect 0.10.1 for the correction", "known_error": "This sort of defect wasn't checked systematically, but donors' levels deeper than 0.1 eV were 0.3 eV from measured ones on average, and anion vacancies' 0.5 eV."}, "notes": ["Charges from +2 to −2 were calculated, in a supercell of 48 atoms whose images lie 11.3 Å apart. There, at one mean-value k-point, away from Γ, VASP relaxed seven defect structures with PBEsol, and then, with r²SCAN, the best at each charge that the defect held. A relaxation stops, often at its first step in the second functional, once it is predicted to gain under 4 meV more in the first or 8 meV in the second, and that gain is counted. One that runs out of steps may have up to 50 meV left. The size correction (after Kumagai and Oba) uses a static permittivity of 20 to 24 by axis.", "At a charge of 0 or above, the vacancy's holes can bond the anions around it in many ways. So further starting structures brought those anions together, or moved one towards the empty site. The most promising new structures, if any, were also relaxed in r²SCAN, and count where it finds them clearly lower. A still lower one isn't ruled out.", "A shallow level's depth isn't the hybrid's own, since the model takes its mass and permittivity from the study in r²SCAN."], "caution": "Some of these results are doubtful; see the notes after them.", "structure": {"cell": {"a": 4.407, "c": 8.321}, "sites": [["Sr", "2a", 0, 0, 0], ["Ag", "2c", "1/3", "2/3", 0.25], ["P", "2d", "1/3", "2/3", 0.75]], "relaxed_in": "r²SCAN", "starting_structure": "a measured one from the Crystallography Open Database"}, "values": {"host_band_gap_eV": 0.89, "stable_charges": [0, -1, -2], "transition_levels": [{"charges": "0/-1", "above_valence_band_eV": 0.0, "below_conduction_band_eV": 0.89, "kind": "shallow acceptor"}, {"charges": "-1/-2", "above_valence_band_eV": 0.02, "below_conduction_band_eV": 0.86, "kind": "shallow acceptor"}]}, "ground_state": {"method": "r²SCAN", "program": "our DFT code", "energy_above_hull_meV_per_atom": 0, "magnetic_order": "none"}, "notes_on_the_results": {"notes": ["VASP then ran HSE06 on two of the defect's structures and on the perfect cell, with the atoms held. Those are the states that were stable in r²SCAN or might become so, and the hybrid hasn't tested any other charge. The valence-band top is the perfect cell's highest level, moved by r²SCAN's step from its k-point to the true top, and the gap of 0.9 eV is HSE06's by our DFT code.", "As the Fermi level rises through the gap, the defect's charge goes from 0 to −1, then −2. (0/−1) is shallow: no deeper state of its hole was found, and a hydrogen-like model with a calculated band mass of 0.2 free-electron masses binds it by under 0.01 eV. (−1/−2) is shallow: no deeper state of its hole was found, and a hydrogen-like model with a calculated band mass of 0.2 free-electron masses binds it by roughly 0.024 eV. No positive state was found to be stable in the gap.", "Counting from the valence-band top, the study from r²SCAN's energies, in the same gap, has (0/−1) shallow, under 0.01 eV from the valence-band top by a hydrogen-like model; (−1/−2) shallow, about 0.024 eV from the valence-band top by a hydrogen-like model.", "At a charge of −2, its 6 nearest Ag (at first 3.29 Å away) move about 0.15 Å inwards, and its 6 nearest P (at first 3.29 Å away) move about 0.1 Å outwards.", "In HSE06 some of the charge is in a band at a charge of −1, so that state is left out.", "These further numbers aren't settled. A state at a charge of −1 isn't counted, since some of the charge is in a band. If it is counted, then by HSE06's own states, at −1 and −2, (−1/−2) lies 0.17 eV inside the valence band. The energy of so spread a hole depends on the cell. At its one k-point, the perfect crystal's highest filled level lies 0.54 eV below the valence-band top, and the hole gains up to 0.12 eV by exchange with itself.", "The remaining notes are on the crystal's structure and ground state.", "At its size, the gap in r²SCAN is typically 20 to 40% too narrow, by our tests, and can be under half the real one."]}, "run_times": {"this_property": ["Our DFT code, r²SCAN single point (6 atoms, 75 k-points): 5 s on 4 vCPUs (AMD EPYC).", "Our DFT code, HSE06 single point with band energies (6 atoms, 144 k-points, bands at 1 k-point): 20 s on 16 vCPUs (AMD EPYC).", "Our DFT code, r²SCAN single point with band energies (6 atoms, 196 k-points, bands at 4 k-points): 8 s on 4 vCPUs (AMD EPYC).", "Our DFT code, r²SCAN DFPT Γ-point phonons, permittivity and Born charges with their ground state (6 atoms, 405 k-points, further k-points of its own for the field's response): 49 s on 16 vCPUs (AMD EPYC).", "pydefect, finite-size charge corrections, 7 runs: 2 to 3 s each on 4 vCPUs, summing to 15 s.", "Its runs, timed or not, include those on the perfect crystal, and the semilocal search for the defect's structures."]}}